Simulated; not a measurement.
{"fragment": "Al(CH3)2Cl", "formula": "AlC2H6Cl", "covered_by": "CO*, 8 in the cell, or 8.5 a nm²", "face": "NiAl(110)", "about": "Part of a network of reactions for the thermal atomic layer deposition of NiAl on itself. The slab was cut from the crystal at rev-vdW-DF2's lattice (a = 2.881 Å), and is 6.2 Å thick, with its lowest 50% of atoms held and Al and Ni outermost. In rev-vdW-DF2 it had the lowest surface energy of 8 endings of 5 low-index faces that aren't polar, each in its smallest cell, at chemical potentials midway between those of the film's equilibria with its two neighbouring solids. In rev-vdW-DF2's tests of this slab with Cl, CO and an adatom, a finer k-mesh than the energies' moved an energy of adsorption by up to 0.02 eV (1.2%), a wider cell (where the site was the same) by 0.01 eV (1.1%), and more held layers by 0.04 eV (2.9%), where the percentages are of those energies' mean size.", "method": "Plane-wave PAW DFT in our DFT code. rev-vdW-DF2 made the structures and vibrations, from starts that learned potentials proposed, and r²SCAN+rVV10, optB88-vdW and RPBE are single points on those structures. optB88-vdW is close kin to rev-vdW-DF2, so their agreement shows little. RPBE has no dispersion, so it binds large fragments too weakly, to the slab and to each other. A star marks what is adsorbed. Energies are electronic, with no zero-point energy unless they say so. PET-MAD ran with D3 dispersion. The slab is Al32Ni32, with its lowest 32 atoms held, in a cell of 0.94 nm² by 25 Å, with a dipole correction. Its k-mesh is 2×2 shifted for structures and 3×3 for energies, which are extrapolated from a Gaussian smearing of 0.2 eV. Each energy had a search for lower electronic states. rev-vdW-DF2's also tested for a magnet, and the other methods have spin only where it found one. In a bond or a structure the slab's atoms are marked (s) and the layer's (l), and z is from the slab's highest atom under the layer alone. Atoms count as bonded within 1.22 times the sum of their covalent radii plus 0.1 Å, and hollows of different stacking aren't told apart. Wavenumbers are with the slab held still, so by the reduced mass the stretch of a bond to one of its atoms is too low, by up to about half where that atom is much the lighter. The layer is held still too, so the stretch of a heavy atom's bond to one of its light atoms can be several times too low. The layer's copies are spectators, and whatever the equation names is added to them. Every structure has that same count, which stay whole on the slab but are arranged anew, and its energy is taken against the layer alone, as its own search arranged it, which needn't be the lowest way. What is added can squeeze the spectators into the rest of a small cell, which can cost more than on a wide face at this coverage. Only a metal atom that is added, bare or in a complex, may bond to spectators, and not if one of its ligands is their like. Any other bond to one counts as another species, and so as another step. Whether such a layer would form, or last at a process's temperature, isn't tested here.", "the_layer_alone_in_rev-vdW-DF2": {"copies_by_their_bonds": {"C to 1 Ni": 8}}, "known_errors": ["Against 9 binding energies of H, O and small molecules on Ru, Rh and Ir, derived from measurements, the mean absolute error was 0.33 eV (29% of the mean size) in rev-vdW-DF2, 0.49 (43%) in r²SCAN+rVV10, 0.33 (29%) in optB88-vdW and 0.29 (25%) in RPBE. In rev-vdW-DF2, all of them were too strong. RPBE's error is mostly that of NH₃ and two alkanes, which it binds too weakly or not at all. In rev-vdW-DF2, 7 differences between them of over 0.2 eV (0.61 on average) were 25% off, and 100% had the right sign. So rev-vdW-DF2 missed our pass mark (0.2 eV and 25%, with differences under 50% off and 85% right in sign). Trends between faces are barely tested. No measured case had a halogen, a precursor or a large ligand, or was on Mo or a compound.", "In all 26 whole reactions that were checked against tabulated enthalpies (of metal halides, carbonyls and RuO₄), all four methods put the way from the gaseous precursor to the film too far uphill, by a mean 1.6 to 1.9 eV a molecule (47% to 57% of the mean size). Their spread doesn't show this error, and how it's shared among the steps is unknown.", "That check is of clean faces. Among spectators only two values were checked, water's binding among O on Ru and CO's barrier to burning among O on Rh (with 0.44 of a layer, against the measured 0.5), and the mean absolute error was 0.18 eV (20% of the mean size) in rev-vdW-DF2, 0.33 (37%) in r²SCAN+rVV10, 0.18 (21%) in optB88-vdW and 0.27 (30%) in RPBE. These are too few for a pass.", "A lower arrangement may exist. A fragment that is no step's reactant has seldom had such a start.", "Of 161 random states and tops on covered faces, a search twice as long from another seed found one lower by over 0.1 eV for 29 (18%), by 1.12 eV at most, and only a higher one for 25. It found one for 1 of the 2 that had none.", "In 14 random cases with no spin in the narrower cells, VASP's r²SCAN+rVV10 gave the saddles' heights over their two ends within 0.008 eV of this program's on average (1.0% of their mean size), and 0.04 eV at worst."], "search": "The learned potential PET-MAD relaxed 56 starts, and then 48 changes to the lowest. The starts brought the free molecule down onto the layer or into a hole in it, or took its poses from the clean face, so a lower form may lie behind a barrier. Another learned potential relaxed the lowest again. DFT relaxed 5 of the proposed structures.", "reaction": "Al(CH3)2Cl(g) → Al(CH3)2Cl*", "its_energy_eV": {"covered": {"rev-vdW-DF2": -0.58, "r²SCAN+rVV10": -0.67, "optB88-vdW": -0.76, "RPBE": 0.94, "range": "1.70 eV, 231% of their mean size (0.18 eV without RPBE)", "signs": "differ, but only by RPBE's"}, "clean": {"rev-vdW-DF2": -1.16, "r²SCAN+rVV10": -1.28, "optB88-vdW": -1.21, "RPBE": -0.26}}, "rise_from_the_clean_face_eV": {"rev-vdW-DF2": 0.58, "r²SCAN+rVV10": 0.61, "optB88-vdW": 0.45, "RPBE": 1.2, "range": "0.75 eV, 106% of their mean size (0.16 eV without RPBE)", "signs": "agree"}, "in_rev-vdW-DF2": {"bonded": "Cl to 1 Al; Al to a spectator's O", "bonded_on_the_clean_face": "Al to 1 Al and 1 Ni; Cl to 1 Al", "bonds_to_the_slab_Å": {"Cl10–Al(s)": [2.42]}, "own_bonds_Å": {"Al1–C2": 1.95, "Al1–C6": 1.95, "Al1–Cl10": 2.35}, "bader_charge_e": 0.07, "bader_charges_e": {"Al1": 2.33, "C2": -0.72, "C6": -0.7, "Cl10": -0.84}, "work_function_eV": {"the_layer_alone": 5.56, "with_it": 5.36}, "wavenumbers_cm-1": "59 77 88 101 143 161 167 173 195 238 273 286 572 599 621 687 708 711 1187 1197 1399 1400 1405 1407 2932 2942 3001 3011 3016 3021", "to_the_nearest_spectators_Å": ["Al1–O(l) 1.91", "H8–O(l) 2.65", "Cl10–C(l) 3.04"], "structure_Å": "Al1 0.00 0.00 3.89; C2 -1.32 -0.35 5.27; H3 -2.29 0.11 5.04; H4 -0.98 0.05 6.24; H5 -1.50 -1.43 5.41; C6 1.83 0.63 4.17; H7 1.88 1.55 4.76; H8 2.38 0.80 3.24; H9 2.37 -0.15 4.73; Cl10 0.43 -1.97 2.69; Al(s) 0.61 -1.95 0.27; O(l) -0.87 1.00 2.52; O(l) 4.96 0.33 2.89; C(l) -2.40 -1.65 1.61"}, "notes": ["Al(CH3)2Cl* is bound differently on the clean face (Al to 1 Al and 1 Ni; Cl to 1 Al), so the two faces' values are of unlike states."], "run_times": ["a search for a fragment's layers with the learned potential PET-MAD (104 atoms): 2,151 s on 16 vCPUs (AMD EPYC).", "anneals by molecular dynamics, and relaxations with a learned potential, and not DFT (80 atoms): 96 s on one shared H100.", "relaxations with a learned potential, and not DFT, 2 runs (80 to 90 atoms): 1 to 4 s each on one shared H100.", "rev-vdW-DF2 relaxation of a slab in our DFT code, 10 runs (80 to 90 atoms): 92 to 254 s each on 16 vCPUs (AMD EPYC).", "rev-vdW-DF2 single point on a slab in our DFT code, with a search for lower electronic states, 4 runs (80 to 90 atoms): 23 to 725 s each on 16 vCPUs (AMD EPYC, Intel Xeon).", "a search for a fragment's poses with the learned potential PET-MAD (74 atoms): 633 s on 16 vCPUs (AMD EPYC).", "a search for a fragment's poses among spectators with the learned potential PET-MAD (90 atoms): 735 s on 16 vCPUs (Intel Xeon).", "r²SCAN+rVV10 single point on a slab in our DFT code, with a search for lower electronic states, 2 runs (80 to 90 atoms): 148 to 432 s each on 16 vCPUs (AMD EPYC, Intel Xeon).", "optB88-vdW single point on a slab in our DFT code, with a search for lower electronic states, 2 runs (80 to 90 atoms): 31 to 39 s each on 16 vCPUs (AMD EPYC).", "RPBE single point on a slab in our DFT code, with a search for lower electronic states, 2 runs (80 to 90 atoms): 49 to 77 s each on 16 vCPUs (Intel Xeon).", "rev-vdW-DF2 force constants of an adsorbate by finite differences in our DFT code, 2 runs (90 atoms): 400 to 995 s each on 16 vCPUs (AMD EPYC, Intel Xeon)."]}